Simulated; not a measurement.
{"formula": "Ti5CrSb2", "space_group": "I4/mcm", "property": "Bader charges", "method": {"name": "r²SCAN, with Bader's analysis of the density", "program": "our DFT code", "known_error": "In our tests on over 100 crystals, our DFT code's and VASP's mean charges of an element differed by 0.01 e in the median, and by about 0.3 e at most, in perchlorates, where our DFT code's match a calculation with all the electrons."}, "notes": ["Sites are numbered by element in the order of the structure's list, and are given only where an element's atoms differ by 0.05 e or more.", "A Bader charge is not an oxidation state: in a salt it's usually smaller, and in an alloy it also counts how the atoms share the space.", "Our own script averages the atoms' charges, and gives any maximum of the density on a bond between two like atoms of a non-metal or metalloid to those atoms.", "Electrons between the atoms, as in an electride, count as an atom's unless the density has a maximum there.", "The values leave out spin–orbit coupling.", "The remaining notes are on the crystal's structure and ground state.", "r²SCAN puts the magnetic metals Cr, Fe and Co too low in energy beside many of their compounds, so one that has been made can seem unstable, most of all where that element is among its competing phases.", "r²SCAN can give a metal moments that are too large, or that the real one lacks, and can choose the wrong order."], "caution": "The crystal's structure or ground state is in some doubt; see the notes after the results.", "structure": {"cell": {"a": 10.478, "c": 5.167}, "sites": [["Ti", "4b", 0, 0.5, 0.25], ["Ti", "16k", 0.0733, 0.208, 0], ["Cr", "4a", 0, 0, 0.25], ["Sb", "8h", 0.1627, 0.6627, 0]], "relaxed_in": "r²SCAN", "starting_structure": "a calculated one, made by putting other elements into a structure from the Materials Project or the Crystallography Open Database and relaxing it with the learned potential PET-OMat"}, "values": {"mean_charges_e": {"Ti": 0.98, "Cr": -1.46, "Sb": -1.71}, "charges_of_unlike_sites_e": {"Ti1": 0.83, "Ti2": 1.01}, "mean_basin_volumes_Å3": {"Ti": 12.7, "Cr": 19.8, "Sb": 29.2}}, "ground_state": {"method": "r²SCAN", "program": "our DFT code", "energy_above_hull_meV_per_atom": 44, "magnetic_order": "antiferromagnetic"}, "notes_on_the_results": {"notes": ["The remaining notes are on the crystal's structure and ground state.", "Against the structure on which the magnetic orders were first compared, the lowest one's relaxation strains the crystal by up to 1.5% and shifts atoms by up to 0.06 Å."]}, "run_times": {"this_property": ["Our DFT code, r²SCAN single point with Bader charges (16 atoms, 320 k-points, spin-polarised): 69 s on 16 vCPUs (AMD EPYC)."]}}